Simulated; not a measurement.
{"formula": "Sr2CuInO3S", "space_group": "P4/nmm", "property": "electronic permittivity and Born charges", "method": {"name": "HSE06 perturbation theory, with the ions held, on the structure from r²SCAN", "program": "dft", "known_error": "In our tests of HSE06 on 19 crystals without moments, the electronic permittivity was typically 2% from the measured one, and at worst 35% too low."}, "notes": ["The indices and the reflectance, at normal incidence, hold well below the gap and above the vibrations, and the polarisability is by Clausius and Mossotti's relation. A single permittivity is a mean over directions, and the single index and the reflectance follow from the mean electronic permittivity. The principal indices are listed lowest first, and the birefringence is their spread.", "Tensors have x along a and y in the plane of a and b, and a Born tensor is that of the atom at its site's listed position, with a row for each direction of the field. An element's sites are numbered in the structure's order.", "The remaining notes are on the crystal's structure and ground state.", "r²SCAN puts Cu's and Ag's filled d levels too high, so such a compound's gap is typically 0.8 to 1.5 eV too narrow, and can close."], "caution": "Some of these results are doubtful; see the notes after them.", "values": {"electronic_permittivity": 4.54, "refractive_index": 2.13, "principal_refractive_indices": [2.076, 2.159, 2.159], "birefringence": 0.083, "reflectance_below_the_gap": 0.131, "electronic_polarisability_Å3_per_formula_unit": 16.8, "electronic_permittivity_tensor": [[4.66, 0, 0], [0, 4.66, 0], [0, 0, 4.31]], "born_charges_e": [{"site": "Sr1", "mean": 2.57, "tensor": [[2.59, 0, 0], [0, 2.59, 0], [0, 0, 2.52]]}, {"site": "Sr2", "mean": 2.65, "tensor": [[2.32, 0, 0], [0, 2.32, 0], [0, 0, 3.3]]}, {"site": "Cu", "mean": 0.79, "tensor": [[1.04, 0, 0], [0, 1.04, 0], [0, 0, 0.28]]}, {"site": "In", "mean": 3.28, "tensor": [[3.3, 0, 0], [0, 3.3, 0], [0, 0, 3.23]]}, {"site": "O1", "mean": -2.43, "tensor": [[-1.94, 0, 0], [0, -1.94, 0], [0, 0, -3.41]]}, {"site": "O2", "mean": -2.39, "tensor": [[-2.09, 0, 0], [0, -2.93, 0], [0, 0, -2.16]]}, {"site": "S", "mean": -2.07, "tensor": [[-2.3, 0, 0], [0, -2.3, 0], [0, 0, -1.61]]}]}, "structure": {"origin_choice": 2, "cell": {"a": 4.09, "c": 15.518}, "sites": [["Sr", "2c", 0.25, 0.25, 0.1767], ["Sr", "2c", 0.25, 0.25, 0.4132], ["Cu", "2a", 0.75, 0.25, 0], ["In", "2c", 0.25, 0.25, 0.6998], ["O", "2c", 0.25, 0.25, 0.5651], ["O", "4f", 0.75, 0.25, 0.276], ["S", "2c", 0.25, 0.25, 0.9158]], "relaxed_in": "r²SCAN", "starting_structure": "a calculated one from the Materials Cloud three-dimensional crystals database, as copied in the data set Massive Atomic Diversity"}, "ground_state": {"method": "r²SCAN", "program": "dft", "energy_above_hull_meV_per_atom": 68, "magnetic_order": "none"}, "notes_on_the_results": {"notes": ["Where the gap without exact exchange is narrow or closed, as it is here, HSE06's electronic permittivity can be far off.", "The structure's stability wasn't tested in HSE06. In r²SCAN a vibration at Γ is imaginary, at 33i cm⁻¹."]}, "run_times": {"this_property": ["HSE06 single point (16 atoms, 32 k-points): 20 s on 16 vCPUs (AMD EPYC).", "HSE06 DFPT permittivity and Born charges with their ground state (16 atoms, 32 k-points, 576-point k-mesh for the field's response in a reduced basis, 9-point k-mesh for the exact exchange in that response): 14 min on 32 vCPUs (AMD EPYC).", "Together these used 7.4 vCPU-hours."]}}